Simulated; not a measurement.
{"formula": "Hf4RhCu", "space_group": "P4/mmm", "property": "plasma frequency and Fermi velocity", "method": {"name": "r²SCAN", "program": "The DFT code and BoltzTraP2 26.3.1", "known_error": "In our tests on 28 metals, its plasma frequencies missed the measured ones by 13% in the median and were mostly too high, most of all in the magnets Fe and FeSn, at 1.7 and 2.6 times the measured."}, "notes": ["BoltzTraP2 interpolated the bands from 180 irreducible k-points. The sums over the Fermi surface are at 300 K, without spin–orbit coupling. The plasma frequency is Drude's, unscreened. All electrons are taken to have one mean free path λ, which isn't calculated. Correlations that make electrons heavier are left out."], "values": {"plasma_frequency_eV": 3.81, "rms_fermi_velocity_1e5_m_per_s": 4.34, "resistivity_times_mean_free_path_1e-16_ohm_m2": 15.2, "lowest_plasma_frequency_eV": 2.78, "highest_plasma_frequency_eV": 4.23, "resistivity_times_mean_free_path_along_best_axis_1e-16_ohm_m2": 12.5, "resistivity_times_mean_free_path_along_worst_axis_1e-16_ohm_m2": 27.1}, "structure": {"cell": {"a": 3.213, "c": 10.837}, "sites": [["Hf", "2g", 0, 0, 0.3421], ["Hf", "2h", 0.5, 0.5, 0.1531], ["Rh", "1a", 0, 0, 0], ["Cu", "1d", 0.5, 0.5, 0.5]], "relaxed_in": "r²SCAN", "starting_structure": "a calculated one from the Alexandria database"}, "ground_state": {"method": "r²SCAN", "program": "dft", "energy_above_hull_meV_per_atom": 4, "magnetic_order": "none"}, "notes_on_the_results": {"notes": ["The plasma frequency is 4.23 eV in the ab plane and 2.78 along c, with a root mean square of 3.81. On their own k-mesh, these sums have 0.55 states per eV and atom at the Fermi level.", "The resistivity times λ is 12.5 × 10⁻¹⁶ Ω m² in the ab plane and 27.1 along c, with a harmonic mean of 15.2."]}, "run_times": {"this_property": ["r²SCAN single point with band energies, 2 runs (6 atoms, 392 k-points): 11 s (bands at 72 k-points) and 27 s (bands at 180 k-points) on 4 vCPUs (AMD EPYC).", "r²SCAN single point with band energies (6 atoms, 392 k-points, bands at 320 k-points): 9 s on 16 vCPUs (AMD EPYC).", "BoltzTraP2, band interpolation and Boltzmann transport, 2 runs (6 atoms): 3 s (5 bands, 72 irreducible k-points) and 4 s (6 bands, 180 irreducible k-points) on 4 vCPUs (AMD EPYC).", "Together these used 5.4 vCPU-minutes."]}}